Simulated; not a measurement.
{"formula": "PtAuZn", "space_group": "P2/m", "property": "plasma frequency and Fermi velocity", "method": {"name": "r²SCAN", "program": "The DFT code and BoltzTraP2 26.3.1", "known_error": "In our tests on 28 metals, its plasma frequencies missed the measured ones by 13% in the median and were mostly too high, most of all in the magnets Fe and FeSn, at 1.7 and 2.6 times the measured."}, "notes": ["BoltzTraP2 interpolated the bands from 588 irreducible k-points. The sums over the Fermi surface are at 300 K, without spin–orbit coupling. The plasma frequency is Drude's, unscreened. All electrons are taken to have one mean free path λ, which isn't calculated. Correlations that make electrons heavier are left out."], "values": {"plasma_frequency_eV": 6.55, "rms_fermi_velocity_1e5_m_per_s": 10.6, "resistivity_times_mean_free_path_1e-16_ohm_m2": 12.6, "lowest_plasma_frequency_eV": 5.6, "highest_plasma_frequency_eV": 7.42, "resistivity_times_mean_free_path_along_best_axis_1e-16_ohm_m2": 10.3, "resistivity_times_mean_free_path_along_worst_axis_1e-16_ohm_m2": 17.2}, "structure": {"cell": {"a": 4.66, "b": 2.915, "c": 6.814, "beta": 93.82}, "sites": [["Pt", "2m", 0.2944, 0, 0.6496], ["Au", "1a", 0, 0, 0], ["Au", "1e", 0.5, 0.5, 0], ["Zn", "2n", 0.1987, 0.5, 0.3374]], "relaxed_in": "r²SCAN", "starting_structure": "a calculated one from the Alexandria database"}, "ground_state": {"method": "r²SCAN", "program": "dft", "energy_above_hull_meV_per_atom": 83, "magnetic_order": "none"}, "notes_on_the_results": {"notes": ["The plasma frequency is 7.42 eV at 22° from the normal to the bc plane, 6.52 along b and 5.60 at 11° from [10−1], with a root mean square of 6.55. On their own k-mesh, these sums have 0.22 states per eV and atom at the Fermi level.", "The resistivity times λ is 10.3 × 10⁻¹⁶ Ω m² at 26° from the normal to the bc plane, 12.1 along b and 17.2 at 7° from [10−1], with a harmonic mean of 12.6."]}, "run_times": {"this_property": ["r²SCAN single point with band energies (6 atoms, 490 k-points, bands at 216 k-points): 22 s on 4 vCPUs (Intel Xeon).", "r²SCAN single point with band energies, 2 runs (6 atoms, 490 k-points): 12 s (bands at 588 k-points) and 15 s (bands at 320 k-points) on 16 vCPUs (Intel Xeon).", "BoltzTraP2, band interpolation and Boltzmann transport, 2 runs (6 atoms, 5 bands): 8 s (216 irreducible k-points) and 9 s (588 irreducible k-points) on 4 vCPUs (AMD EPYC).", "Together these used 9.8 vCPU-minutes."]}}